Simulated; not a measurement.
{"formula": "Pt8Cu2Sn", "space_group": "C2/m", "property": "plasma frequency and Fermi velocity", "method": {"name": "r²SCAN", "program": "The DFT code and BoltzTraP2 26.3.1", "known_error": "In our tests on 28 metals, its plasma frequencies missed the measured ones by 13% in the median and were mostly too high, most of all in the magnets Fe and FeSn, at 1.7 and 2.6 times the measured."}, "notes": ["BoltzTraP2 interpolated the bands from 7352 irreducible k-points. The sums over the Fermi surface are at 300 K, without spin–orbit coupling. The plasma frequency is Drude's, unscreened. All electrons are taken to have one mean free path λ, which isn't calculated. Correlations that make electrons heavier are left out."], "structure": {"cell": {"a": 14.046, "b": 3.962, "c": 6.183, "beta": 105.55}, "sites": [["Pt", "4i", 0.0966, 0, 0.4557], ["Pt", "4i", 0.183, 0, 0.917], ["Pt", "4i", 0.357, 0, 0.8014], ["Pt", "4i", 0.4503, 0, 0.2769], ["Cu", "4i", 0.2729, 0, 0.3637], ["Sn", "2a", 0, 0, 0]], "relaxed_in": "r²SCAN", "starting_structure": "a calculated one from the Alexandria database"}, "values": {"plasma_frequency_eV": 3.37, "rms_fermi_velocity_1e5_m_per_s": 2.9, "resistivity_times_mean_free_path_1e-16_ohm_m2": 15.7, "lowest_plasma_frequency_eV": 3.21, "highest_plasma_frequency_eV": 3.66, "resistivity_times_mean_free_path_along_best_axis_1e-16_ohm_m2": 14.7, "resistivity_times_mean_free_path_along_worst_axis_1e-16_ohm_m2": 17.4}, "ground_state": {"method": "r²SCAN", "program": "dft", "energy_above_hull_meV_per_atom": 56, "magnetic_order": "none"}, "notes_on_the_results": {"notes": ["The plasma frequency is 3.66 eV at 6° from a, 3.23 at 6° from the normal to the ab plane and 3.21 along b, with a root mean square of 3.37. On their own k-mesh, these sums have 0.78 states per eV and atom at the Fermi level.", "The resistivity times λ is 14.7 × 10⁻¹⁶ Ω m² along b, 15.2 at 4° from the normal to the bc plane and 17.4 at 4° from c, with a harmonic mean of 15.7."]}, "run_times": {"this_property": ["r²SCAN single point with band energies, 18 runs (11 atoms, 315 k-points): from 17 s (bands at 128 k-points) to 70 s (bands at 947 k-points) on 16 vCPUs (Intel Xeon), summing to 11 min.", "BoltzTraP2, band interpolation and Boltzmann transport, 4 runs (11 atoms, 8 bands): from 3 s (128 irreducible k-points) to 49 s (2,740 irreducible k-points) on 4 vCPUs (AMD EPYC), summing to 64 s.", "BoltzTraP2, band interpolation and Boltzmann transport (11 atoms, 8 bands, 7,352 irreducible k-points): 2.7 min on 32 vCPUs (Intel Xeon).", "Together these used 4.5 vCPU-hours."]}}